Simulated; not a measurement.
{"formula": "C6H6ClN", "space_group": "P2_1/c", "property": "electric field gradients and quadrupole couplings", "method": {"name": "r²SCAN+rVV10", "program": "dft", "known_error": "In our tests on 74 crystals, 83 quadrupole couplings of various elements lay typically 10% from the measured ones, and within 25% four times in five, though small ones can be far off."}, "notes": ["The gradients are for atoms at rest. Vzz is the tensor's principal value of largest size. A coupling is the size of eQVzz/h, for the isotope's tabulated quadrupole moment Q (Stone, IAEA, INDC(NDS)-0833, 2021). A site's number counts its element's sites in the structure's order.", "Our tests had no ²H, and no ¹⁴N in a molecule. Where water or a CH₃, NH₃ or NH₄ group turns, a measured coupling is an average, and can be far smaller.", "The remaining notes are on the crystal's structure and ground state.", "In a crystal of molecules, the gap in r²SCAN+rVV10 was typically 35 to 45% narrower than by G₀W₀ in our tests."], "values": {"sites": {"C1": {"Vzz_1e21_V_per_m2": 2.91, "asymmetry": 0.14}, "C2": {"Vzz_1e21_V_per_m2": 3.03, "asymmetry": 0.09}, "C3": {"Vzz_1e21_V_per_m2": 3.98, "asymmetry": 0.02}, "C4": {"Vzz_1e21_V_per_m2": 3.12, "asymmetry": 0.54}, "C5": {"Vzz_1e21_V_per_m2": 2.62, "asymmetry": 0.49}, "C6": {"Vzz_1e21_V_per_m2": 5.11, "asymmetry": 0.27}, "H1": {"Vzz_1e21_V_per_m2": 2.84, "asymmetry": 0.06, "isotope": "2H", "quadrupole_coupling_size_MHz": 0.196, "highest_NQR_line_MHz": 0.15}, "H2": {"Vzz_1e21_V_per_m2": 2.83, "asymmetry": 0.05, "isotope": "2H", "quadrupole_coupling_size_MHz": 0.196, "highest_NQR_line_MHz": 0.149}, "H3": {"Vzz_1e21_V_per_m2": 2.81, "asymmetry": 0.07, "isotope": "2H", "quadrupole_coupling_size_MHz": 0.194, "highest_NQR_line_MHz": 0.149}, "H4": {"Vzz_1e21_V_per_m2": 2.76, "asymmetry": 0.04, "isotope": "2H", "quadrupole_coupling_size_MHz": 0.191, "highest_NQR_line_MHz": 0.145}, "H5": {"Vzz_1e21_V_per_m2": 2.79, "asymmetry": 0.04, "isotope": "2H", "quadrupole_coupling_size_MHz": 0.192, "highest_NQR_line_MHz": 0.146}, "H6": {"Vzz_1e21_V_per_m2": 2.53, "asymmetry": 0.05, "isotope": "2H", "quadrupole_coupling_size_MHz": 0.175, "highest_NQR_line_MHz": 0.134}, "N": {"Vzz_1e21_V_per_m2": -9.63, "asymmetry": 0.3, "isotope": "14N", "quadrupole_coupling_size_MHz": 4.76, "highest_NQR_line_MHz": 3.93}, "Cl": {"Vzz_1e21_V_per_m2": 34.5, "asymmetry": 0.02, "Vzz_axis": "towards a neighbouring C", "isotope": "35Cl", "quadrupole_coupling_size_MHz": 68.2, "highest_NQR_line_MHz": 34.1}}}, "structure": {"cell": {"a": 6.49, "b": 9.902, "c": 8.871, "beta": 93.55}, "sites": [["C", "4e", 0.0136, 0.1706, 0.0667], ["C", "4e", 0.057, 0.0312, 0.2859], ["C", "4e", 0.1412, 0.119, 0.1842], ["C", "4e", 0.1514, 0.499, 0.235], ["C", "4e", 0.1931, 0.632, 0.4454], ["C", "4e", 0.3359, 0.6828, 0.5709], ["H", "4e", 0.0738, 0.2379, -0.0165], ["H", "4e", 0.1515, 0.5132, 0.878], ["H", "4e", 0.2223, 0.0701, 0.6584], ["H", "4e", 0.2547, 0.7204, 0.666], ["H", "4e", 0.3039, 0.1449, 0.1949], ["H", "4e", 0.4509, 0.6071, 0.6064], ["N", "4e", 0.2754, 0.5478, 0.3473], ["Cl", "4e", 0.4802, 0.6733, 1.0047]], "relaxed_in": "r²SCAN+rVV10", "starting_structure": "a measured one from the Crystallography Open Database"}, "ground_state": {"method": "r²SCAN+rVV10", "program": "dft", "energy_above_hull_meV_per_atom": 283, "magnetic_order": "none"}, "notes_on_the_results": {"notes": ["Among the atoms of Cl, Vzz lies along 2 different directions.", "By Löwdin's projections, Cl's p orbital along the axis of Vzz holds 1.30 electrons, and the two across it 1.96 each on average. These counts move charge from anions to cations, so they compare only between sites with like neighbours, and to about 0.03 electron. In our tests such counts followed large changes of a gradient, but not always those of about 10%.", "The remaining notes are on the crystal's structure and ground state.", "Its volume ends 7% smaller than in the measured structure from which it began. The calculation leaves out thermal and zero-point expansion.", "Another structure of this formula, a measured one (COD 1520159) in space group Pnma, made of separate C₆H₆NCl molecules whose atoms are bonded differently, lies 31 meV per atom below the crystal."]}, "run_times": {"this_property": ["r²SCAN+rVV10 single point with electric field gradients (56 atoms, 72 k-points): 26 s on 16 vCPUs (Intel Xeon).", "r²SCAN+rVV10 single point (56 atoms, 72 k-points): 28 s on 16 vCPUs (Intel Xeon).", "Together these used 14 vCPU-minutes."]}}